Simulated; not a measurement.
{"formula": "CsKCo2Br8", "space_group": "P-1", "property": "magnetic ground state among collinear orders", "method": {"name": "r²SCAN+U+rVV10 (U = 2.3 eV on Co)", "program": "dft", "known_error": "On oxides and halides with a U in our tests, it told rightly whether a magnet has a net moment or is an antiferromagnet in 158 of 184, missed measured ordered moments by 0.3 μB on average, and gave an order to 10 of 11 that really have none. Its competing phases and elements may have used any of our builds. Put on one zero, their energies agreed within 0.13 meV per atom in nine of ten, but about one magnetic run in fifty ended in another state."}, "notes": ["The moments are spins alone, and a site's is that within a sphere whose radius is about 0.4 of its atom's shortest bond.", "A label such as Br3 counts that element's sites, in the structure's order.", "In our tests on five chlorides and bromides, the gap in r²SCAN with a U was up to 1.5 eV too narrow.", "With a U, an order of the d orbitals can distort a crystal far more than it really does."], "caution": "Some of these results are doubtful; see the notes after them.", "structure": {"cell": {"a": 6.881, "b": 6.968, "c": 10.527, "alpha": 90.04, "beta": 109.04, "gamma": 118.63}, "sites": [["Cs", "1a", 0, 0, 0], ["K", "1g", 0, 0.5, 0.5], ["Co", "2i", 0.4933, 0.7479, 0.2293], ["Br", "2i", 0.1113, 0.166, 0.6866], ["Br", "2i", 0.2619, 0.4374, 0.307], ["Br", "2i", 0.3242, 0.6621, 0.9928], ["Br", "2i", 0.4995, 0.0606, 0.3132]], "relaxed_in": "r²SCAN+U+rVV10 (U = 2.3 eV on Co)", "starting_structure": "a calculated one from the Alexandria database"}, "values": {"magnetic_order": "antiferromagnetic", "kind_of_order_is_decided_in_this_method": true, "net_moment_μB_per_formula_unit": 0.0, "site_moments_μB": {"Co": [2.79, -2.79], "Br3": [0.17, -0.17], "Br2": [0.15, -0.15], "Br4": [0.16, -0.16], "Br1": [0.15, -0.15]}, "list_of_orders": [{"order": "the ground state's order (spins opposed in none of the Co–Co pairs at 5.98 Å, all at 6.12 Å, half at 6.64 Å and none at 6.66 Å)", "energy_meV_per_magnetic_atom": -8.1}, {"order": "spins opposed in none of the Co–Co pairs at 5.98 Å, all at 6.12 Å, half at 6.64 Å and all at 6.66 Å", "energy_meV_per_magnetic_atom": -7.6}, {"order": "spins opposed in all of the Co–Co pairs at 5.98 Å, none at 6.12 Å, half at 6.64 Å and none at 6.66 Å", "energy_meV_per_magnetic_atom": -7.3}, {"order": "spins opposed in half of the Co–Co pairs at 5.98 Å, all at 6.12 Å, half at 6.64 Å and all at 6.66 Å", "energy_meV_per_magnetic_atom": -7.1}, {"order": "parallel spins", "energy_meV_per_magnetic_atom": 0}]}, "ground_state": {"method": "r²SCAN+U+rVV10", "program": "dft", "energy_above_hull_meV_per_atom": 127}, "notes_on_the_results": {"notes": ["By their coarse meshes of k-points, the list's energies can be several meV off.", "The crystal's relaxation began in space group R-3 with 12 atoms in the primitive cell, and didn't keep that symmetry.", "Spins are parallel out to 5.98 Å, and opposed in all of the Co–Co pairs at 6.12 Å and in half at 6.64 Å. The spins form alternating (100) layers, 5.6 Å apart.", "This is the lowest state found from 17 collinear starts. The list's distances and energies, per Co, are from rougher runs with fewer k-points, on the structure relaxed from parallel spins. With the full k-points, and relaxed only where that promised a gain, this state lies 8.1 meV per Co below parallel spins. Relaxing this order promised next to no gain, so its structure is the one to which the parallel start relaxed. The list leaves out further states, from −6.9 up.", "The electrons with a U may settle in several states, and this is the lowest that a search found in this cell. The orbitals with a U have less symmetry than the starting structure, and the atoms were free to follow. A run that starts from free atoms' orbitals, with high parallel spins, ends instead in a metal. That lies 43 meV per atom above the lowest state that a search of the orbitals finds, with both on a starting guess that a learned potential had relaxed and DFT hadn't."]}}